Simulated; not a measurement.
{"step": "CH2CF2* → CHCF2* + H*", "face": "Rh(100)", "about": "Part of a network of reactions for the thermal atomic layer deposition of Rh on itself. The slab was cut from the crystal at rev-vdW-DF2's lattice (a = 3.811 Å), and is 7.6 Å thick, with its lowest 60% of atoms held. In rev-vdW-DF2 its surface energy is 14% above that of the lowest face that was tried, (111). In rev-vdW-DF2's tests of this slab with Cl, CO and an adatom, a finer k-mesh than the energies' moved an energy of adsorption by up to 0.01 eV (0.6%), a wider cell (where the site was the same) by 0.007 eV (0.4%), and more held layers by 0.02 eV (1.1%), where the percentages are of those energies' mean size.", "method": "Plane-wave PAW DFT in our DFT code. rev-vdW-DF2 made the structures and vibrations, from starts that learned potentials proposed, and r²SCAN+rVV10, optB88-vdW and RPBE are single points on those structures. optB88-vdW is close kin to rev-vdW-DF2, so their agreement shows little, and RPBE has no dispersion, so it binds large fragments too weakly. A star marks what is adsorbed. Each fragment is alone in its cell on a clean face, where a film that grows is crowded and rough. Energies are electronic, with no zero-point energy unless they say so. The slab is Rh80, with its lowest 48 atoms held, in a cell of 1.16 nm² by 25 Å, with a dipole correction. Its k-mesh is 2×2 shifted for structures and 3×3 for energies, which are extrapolated from a Gaussian smearing of 0.2 eV. Each energy had a search for lower electronic states. rev-vdW-DF2's also tested for a magnet, and the other methods have spin only where it found one. Wavenumbers are with the slab held still, so by the reduced mass the stretch of a bond to one of its atoms is too low, by up to about half where that atom is much the lighter. Reactants and products are each at their lowest found, and apart, from runs that aren't among those timed here. Free molecules and solids were relaxed in rev-vdW-DF2 too, in cells and meshes of their own, and each method has one cutoff for them and the slab. Atoms count as bonded within 1.22 times the sum of their covalent radii plus 0.1 Å, and hollows of different stacking aren't told apart.", "search": "The learned potential PET-MAD began 18 scans and 40 guesses with the bonds half made, and refined the lowest, which it also tried at 24 other places. Another learned potential climbed from 32 copies of the lowest tops. DFT tried 2 of the lowest paths, and a lower one may exist. Moves between sites and conformers are taken to be faster than the step. One calculator jumped between all these structures, which is the likely cause of any warning on its trajectory's energy.", "known_errors": ["Against 15 barriers of small molecules on Ru, Rh, Ir and NiAl, derived from measurements (three are those of functionals that match molecular beams, one of them RPBE), the mean absolute error was 0.41 eV (46% of the mean size) in rev-vdW-DF2, 0.50 (55%) in r²SCAN+rVV10, 0.35 (39%) in optB88-vdW and 0.16 (18%) in RPBE. On average rev-vdW-DF2 put the 7 from the gas 0.56 eV (77%) too low, the 5 splittings on the surface 0.29 eV (31%) too low and the 3 recombinations 0.28 eV (22%) too high. In rev-vdW-DF2, 29 differences between them of over 0.2 eV (0.87 on average) were 58% off, and 86% had the right sign. So rev-vdW-DF2 missed our pass mark (0.2 eV and 25%, with differences under 50% off and 85% right in sign). RPBE met it. Trends between faces are barely tested. No measured case had a halogen, a precursor or a large ligand, or was on Mo or a silicide.", "A random 162 steps were searched again on PET-MAD alone, about three times as hard and from another seed. In rev-vdW-DF2 its top was over 0.1 eV lower (about 14% of a typical barrier) in 24, and that much higher in 11. Only 10 of the lower ones were converged saddles that lead to the products, and those were at most 0.5 eV lower.", "As a test of the program alone, VASP made r²SCAN+rVV10 single points on the same structures for 1099 steps of smaller fragments without spin. Its barriers differed from our DFT code's by a mean 0.004 eV (0.6% of their mean size), and by at most 0.03."], "outcome": "The top is a saddle that was converged on DFT's forces, with a negative curvature along its mode. DFT relaxations from its two sides gave the structures before and after it. Those could stop at 0.05 eV/Å, so either may be a shelf and no true minimum.", "top_above_the_reactants_eV": {"rev-vdW-DF2": 0.49, "r²SCAN+rVV10": 0.45, "optB88-vdW": 0.58, "RPBE": 0.65, "range": "0.20 eV, 37% of their mean size (0.13 eV without RPBE)"}, "top_above_the_free_molecule_eV": {"rev-vdW-DF2": -0.9, "r²SCAN+rVV10": -1.24, "optB88-vdW": -0.83, "RPBE": 0.1, "range": "1.34 eV, 175% of their mean size (0.41 eV without RPBE)", "signs": "differ, but only by RPBE's"}, "reaction_energy_eV": {"rev-vdW-DF2": -0.04, "r²SCAN+rVV10": -0.13, "optB88-vdW": 0.04, "RPBE": 0.14, "range": "0.27 eV, of values near zero (0.17 eV without RPBE)", "signs": "differ"}, "rates": {"about": "By transition-state theory, at kT/h over the highest in free energy of the top and the two sides, with no tunnelling, diffusion or count of equivalent paths. Where two fragments meet, a constant is per site, and is to be multiplied by both coverages. The adsorbate's atoms vibrate harmonically on a rigid slab, with imaginary modes and those under 50 cm⁻¹ raised to that, which understates the entropy of what is loosely bound.", "°C": [200, 300, 400], "forward": {"rev-vdW-DF2_zero_point_change_to_the_top_eV": -0.15, "rev-vdW-DF2_prefactor_over_the_top_at_300_°C_per_s": "2.7e+12", "log10_rate_constant_per_s": {"rev-vdW-DF2": [8.7, 9.4, 9.9], "r²SCAN+rVV10": [9.2, 9.9, 10.3], "optB88-vdW": [7.8, 8.7, 9.3], "RPBE": [7.1, 8.1, 8.8], "range": [2.1, 1.8, 1.5], "range_without_RPBE": [1.4, 1.2, 1.0]}}, "backward": {"rev-vdW-DF2_zero_point_change_to_the_top_eV": 0.0, "rev-vdW-DF2_prefactor_over_the_top_at_300_°C_per_s": "7.9e+12", "log10_rate_constant_per_s": {"rev-vdW-DF2": [7.2, 8.2, 8.9], "r²SCAN+rVV10": [6.7, 7.8, 8.6], "optB88-vdW": [7.1, 8.1, 8.9], "RPBE": [7.4, 8.4, 9.1], "range": [0.7, 0.6, 0.5], "range_without_RPBE": [0.5, 0.4, 0.3]}}, "from_the_gas": {"about": "Of an ideal gas that is trapped at every collision, and then either leaves or takes this step, on 15 sites a nm².", "collisions_per_site_and_s_at_10_Pa": [10000.0, 9200.0, 8500.0], "log10_chance_per_collision": {"rev-vdW-DF2": [0.0, 0.0, 0.0], "r²SCAN+rVV10": [0.0, 0.0, 0.0], "optB88-vdW": [0.0, 0.0, 0.0], "RPBE": [-4.3, -4.2, -4.1], "range": [4.3, 4.2, 4.1], "range_without_RPBE": [0.0, 0.0, 0.0]}}}, "in_rev-vdW-DF2": {"apart": {"CH2CF2*": "C to 1 Rh (×2)", "CHCF2*": "C to 2 Rh; C to 1 Rh", "H*": "H to 2 Rh"}, "along_the_path": {"before": {"eV_against_the_top_on_the_structures_mesh": -0.47, "parting_C1–H2_Å": 1.1, "bonded": "C to 1 Rh (×2)"}, "top": {"eV_against_the_top_on_the_structures_mesh": 0.0, "parting_C1–H2_Å": 1.62, "bonded": "C to 2 Rh; H to 1 Rh; C to 1 Rh"}, "after": {"eV_against_the_top_on_the_structures_mesh": -0.55, "parting_C1–H2_Å": 2.88, "bonded": "C to 2 Rh; H to 2 Rh; C to 1 Rh"}}, "at_the_top": {"bonds_to_the_slab_Å": {"C1–Rh(s)": [2.04, 2.1], "H2–Rh(s)": [1.61], "C4–Rh(s)": [2.07]}, "own_bonds_Å": {"C1–H3": 1.1, "C1–C4": 1.49, "C4–F5": 1.38, "C4–F6": 1.42}, "bader_charge_e": -0.42, "bader_charges_e": {"C1": -0.2, "H2": 0.02, "H3": 0.07, "C4": 0.92, "F5": -0.62, "F6": -0.61}, "work_function_eV": {"clean": 5.37, "with_it": 5.47}, "d_band_centre_of_the_bonded_atoms_when_clean_eV": -1.69, "largest_move_of_a_slab_atom_Å": 0.17, "wavenumbers_cm-1": "794i 63 136 173 206 249 343 423 522 550 639 772 879 931 1054 1125 1884 2948", "structure_Å": "C1 0.00 0.00 1.59; H2 0.00 1.62 1.72; H3 -0.68 -0.16 2.45; C4 1.41 -0.42 1.86; F5 1.45 -1.41 2.82; F6 2.21 0.62 2.40; Rh(s) -0.44 1.49 0.17; Rh(s) -0.48 -1.23 0.03; Rh(s) 2.20 -1.17 0.10"}}, "notes": ["No barrier was sought between the gas and its adsorbed state."], "run_times": ["a search for a fragment's poses with the learned potential PET-MAD (86 atoms): 664 s on 16 vCPUs (Intel Xeon).", "a search for a step's saddles with the learned potential PET-MAD (86 atoms): 646 s on 16 vCPUs (AMD EPYC).", "rev-vdW-DF2 search for a saddle and its ends in our DFT code, with the learned potential PET-MAD choosing the steps (86 atoms): 1,515 s on 16 vCPUs (Intel Xeon).", "rev-vdW-DF2 relaxation of a slab in our DFT code (80 atoms): 67 s on 16 vCPUs (Intel Xeon).", "rev-vdW-DF2 single point on a slab in our DFT code, with a search for lower electronic states, 3 runs (80 to 86 atoms): 36 to 1,143 s each on 16 vCPUs (AMD EPYC, Intel Xeon).", "r²SCAN+rVV10 single point on a slab in our DFT code, with a search for lower electronic states, 2 runs (80 to 86 atoms): 157 to 248 s each on 16 vCPUs (AMD EPYC).", "optB88-vdW single point on a slab in our DFT code, with a search for lower electronic states, 2 runs (80 to 86 atoms): 72 to 129 s each on 16 vCPUs (AMD EPYC, Intel Xeon).", "RPBE single point on a slab in our DFT code, with a search for lower electronic states, 2 runs (80 to 86 atoms): 47 to 153 s each on 16 vCPUs (AMD EPYC, Intel Xeon).", "searches for saddles and their ends with a learned potential, and not DFT (86 atoms): 8 s on one shared H100.", "rev-vdW-DF2 force constants of an adsorbate by finite differences in our DFT code (86 atoms): 995 s on 16 vCPUs (Intel Xeon)."]}